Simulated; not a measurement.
{"formula": "Cs2TlCrBr6", "space_group": "Fm-3m", "property": "band gap", "method": {"name": "HSE06, without phonons or spin–orbit coupling, but for the values that name the coupling", "program": "dft", "known_error": "In our tests on 44 magnetic insulators of 3d metals, HSE06 missed the measured gap, mostly an edge of absorption, by 0.7 eV on average, and was usually too wide."}, "notes": ["Whether the gap is direct is judged in the zone of the magnetic cell, which is twice as large as the crystal's primitive cell and folds its bands.", "Excitations within a partly filled d shell can absorb light far below this gap.", "That is with the moments along c, and is only an estimate, since a magnet's band edges may be other states in the two methods.", "The remaining notes are on the crystal's structure and ground state.", "r²SCAN+U+rVV10 can choose the wrong magnetic order, or give one to a crystal that really has none."], "values": {"band_gap_eV": 2.55, "gap_type": "direct", "least_direct_gap_eV": 2.55, "band_gap_with_spin_orbit_eV": 2.42, "sizes_of_the_largest_moments_within_atomic_spheres_μB": {"Cr": 2.97}}, "structure": {"cell": {"a": 11.178}, "sites": [["Cs", "8c", 0.25, 0.25, 0.25], ["Tl", "4a", 0, 0, 0], ["Cr", "4b", 0.5, 0.5, 0.5], ["Br", "24e", 0.2747, 0, 0]], "relaxed_in": "r²SCAN+U+rVV10 (U = 1 eV on Cr)", "starting_structure": "a calculated one from the Alexandria database"}, "ground_state": {"method": "r²SCAN+U+rVV10", "program": "dft", "energy_above_hull_meV_per_atom": 21, "band_gap_eV": 1.94, "band_gap_with_spin_orbit_eV": 1.81, "magnetic_order": "antiferromagnetic"}, "notes_on_the_results": {"notes": ["The gap with spin–orbit coupling is HSE06's, less the 0.13 eV that the coupling takes from the gap in r²SCAN+U+rVV10 on this structure."]}, "run_times": {"this_property": ["HSE06 single point with band energies (20 atoms, 16 k-points, bands at 3 k-points, spin-polarised): 75 s on 16 vCPUs (Intel Xeon)."]}}